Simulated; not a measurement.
{"formula": "Ag6ZnF12", "space_group": "R-3", "property": "electric field gradients and quadrupole couplings", "method": {"name": "r²SCAN", "program": "dft", "known_error": "In our tests on 74 crystals, none a known magnet or with a U, 83 quadrupole couplings lay typically 10% from the measured ones, but small ones can be far off, and in four salts with nearly degenerate d orbitals Fe's Mössbauer splittings were mostly 1.6 to 3 times too large."}, "notes": ["The gradients are for atoms at rest. Vzz is the tensor's principal value of largest size. A coupling is the size of eQVzz/h, for the isotope's tabulated quadrupole moment Q (Stone, IAEA, INDC(NDS)-0833, 2021). A site's number counts its element's sites in the structure's order.", "The gradients are those of the magnetic state, whose order, uneven filling of the orbitals or slight distortion can give a site a gradient or an asymmetry that the structure's symmetry forbids. Where it makes a site's atoms differ, the largest is given. An NQR line leaves out the hyperfine field of that order, which would split it.", "The remaining notes are on the crystal's structure and ground state.", "Without a U, r²SCAN can turn an insulating oxide or halide with moments into a metal.", "r²SCAN can give a metal moments that are too large, or that the real one lacks, and can choose the wrong order."], "caution": "Some of these results are doubtful; see the notes after them.", "values": {"sites": {"Ag": {"Vzz_1e21_V_per_m2": -9.62, "asymmetry": 0.6}, "Zn": {"Vzz_1e21_V_per_m2": 0.79, "asymmetry": 0.0, "Vzz_axis": "along c", "isotope": "67Zn", "quadrupole_coupling_size_MHz": 2.32, "highest_NQR_line_MHz": 0.696}, "F1": {"Vzz_1e21_V_per_m2": -6.76, "asymmetry": 0.64}, "F2": {"Vzz_1e21_V_per_m2": 9.12, "asymmetry": 0.29}}}, "structure": {"cell": {"a": 10.129, "c": 9.11}, "sites": [["Ag", "18f", 0.0535, 0.2564, 0.6562], ["Zn", "3a", 0, 0, 0], ["F", "18f", 0.0196, 0.2379, 0.4088], ["F", "18f", 0.0432, 0.1853, 0.8817]], "relaxed_in": "r²SCAN", "starting_structure": "a calculated one from the Alexandria database"}, "ground_state": {"method": "r²SCAN", "program": "dft", "energy_above_hull_meV_per_atom": 18, "magnetic_order": "ferromagnetic"}, "notes_on_the_results": {"notes": ["At Ag, F1 and F2, a coarser mesh of k-points may change the gradient by up to a quarter, or by 0.04 × 10²¹ V/m² where it is small."]}, "run_times": {"this_property": ["r²SCAN single point with electric field gradients, 2 runs (19 atoms, spin-polarised): 42 s (325 k-points) and 3.2 min (800 k-points) on 16 vCPUs."]}}